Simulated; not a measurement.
{"formula": "TiRuPtCu", "space_group": "Pmmm", "property": "Bader charges", "method": {"name": "r²SCAN, with Bader's analysis of the density", "program": "our DFT code", "known_error": "In our tests on over 100 crystals, our DFT code's and VASP's mean charges of an element differed by 0.01 e in the median, and by about 0.3 e at most, in perchlorates, where our DFT code's match a calculation with all the electrons."}, "notes": ["A Bader charge is not an oxidation state: in a salt it's usually smaller, and in an alloy it also counts how the atoms share the space.", "Our own script averages the atoms' charges, and gives any maximum of the density on a bond between two like atoms of a non-metal or metalloid to those atoms.", "Electrons between the atoms, as in an electride, count as an atom's unless the density has a maximum there.", "The values leave out spin–orbit coupling.", "The remaining notes are on the crystal's structure and ground state.", "The magnetic orders were compared without spin–orbit coupling, which is strong on Ru, and can change which is lowest."], "caution": "The crystal's structure or ground state is in some doubt; see the notes after the results.", "values": {"mean_charges_e": {"Ti": 1.54, "Ru": -0.48, "Pt": -1.09, "Cu": 0.03}, "mean_basin_volumes_Å3": {"Ti": 8.9, "Ru": 16.4, "Pt": 18.8, "Cu": 11.2}}, "structure": {"cell": {"a": 3.51, "b": 3.868, "c": 4.065}, "sites": [["Ti", "1a", 0, 0, 0], ["Ru", "1f", 0.5, 0.5, 0], ["Pt", "1d", 0.5, 0, 0.5], ["Cu", "1g", 0, 0.5, 0.5]], "relaxed_in": "r²SCAN", "starting_structure": "a calculated one from the Alexandria database"}, "ground_state": {"method": "r²SCAN", "program": "our DFT code", "energy_above_hull_meV_per_atom": 94, "magnetic_order": "ferromagnetic"}, "notes_on_the_results": {"notes": ["The remaining notes are on the crystal's structure and ground state.", "DFT often gives a metal weak moments that the real one lacks, so this one's may not be real."]}, "run_times": {"this_property": ["Our DFT code, r²SCAN single point with Bader charges (4 atoms, 3,744 k-points, spin-polarised): 20 s on 16 vCPUs (AMD EPYC)."]}}